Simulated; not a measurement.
{"formula": "LaPtAl4Ge2", "space_group": "R-3m", "property": "optical response and colour of a metal", "method": {"name": "r²SCAN", "program": "dft", "known_error": "In our tests on 21 metals, its reflectance near 633 nm missed the measured one by 4 percentage points in the median, but by 19 to 28 in copper, TiN and AuAl₂, and in an earlier test by 38 in VN."}, "notes": ["The spectrum is that of independent particles, without local fields or spin–orbit coupling. The free electrons' damping isn't calculated, but taken as 0.1 eV. The transitions between bands are smeared by 0.1 eV, and their lifetimes, which would smooth peaks and dips, are left out.", "A reflectance is a flat surface's at normal incidence, and the colour is that of its mirror reflection in daylight. They and ε are means over polarisations. The film is free-standing and has that mean ε, and the sunlight is AM1.5G. The sphere is far smaller than the wavelength, and a value for a range is a mean over photon energy. The dip is the lowest clear local minimum from 390 to 750 nm, and its place is only rough.", "r²SCAN misplaces the f levels of La, so the transitions from or to them are unreliable.", "The lowest plasmon is taken as the first energy at which ε₁ rises through zero with an ε₂ under 2, or under 5 if that zero is sharp. The strongest peak of energy loss can lie far higher. Over 8 eV ε₁ often grazes zero, so the plasmon can be many eV wide, and another zero could have counted. Its energy hasn't been tested against measurement."], "structure": {"cell": {"a": 4.201, "c": 32.155}, "sites": [["La", "3a", 0, 0, 0], ["Pt", "3b", 0, 0, 0.5], ["Al", "6c", 0, 0, 0.19], ["Al", "6c", 0, 0, 0.4217], ["Ge", "6c", 0, 0, 0.2738]], "relaxed_in": "r²SCAN", "starting_structure": "a guess, made by putting other elements into another crystal's structure, and relaxing or resizing it with learned potentials"}, "values": {"unscreened_plasma_energy_of_free_electrons_eV": 3.39, "least_unscreened_plasma_energy_over_polarisations_eV": 2.34, "polarisation_of_plasmon_and_onset": "across c", "lowest_plasmon_eV": 15.39, "interband_onset_eV": null, "reflectance_percent": {"450 nm": 48, "550 nm": 51, "633 nm": 54, "650 nm": 53}, "permittivity_at_633_nm": {"ε1": 7.1, "ε2": 25}, "dip_in_reflectance": {"wavelength_nm": 400, "reflectance_percent": 41}, "interband_ε2": {"0.5 eV": 20, "0.75 eV": 21, "1 eV": 17, "1.25 eV": 15, "1.5 eV": 14, "2 eV": 24, "3 eV": 12, "5 eV": 11}, "colour_CIELAB": {"L*": 77, "a*": -1, "b*": 3, "C*": 4}, "sunlight_absorbed_by_an_opaque_piece_percent": 50, "daylight_through_a_10_nm_film_percent": 21, "width_of_hyperbolic_range_eV": 0.0, "absorption_of_a_small_sphere_in_water_um2_per_um3": {"400 to 700 nm": 14, "700 to 1350 nm": 4.7}, "mean_interband_ε2_from_800_to_2500_nm": 18}, "ground_state": {"method": "r²SCAN", "program": "dft", "energy_above_hull_meV_per_atom": 0, "magnetic_order": "none"}, "notes_on_the_results": {"notes": ["The free electrons' plasma energy is 3.39 eV (3.8 across c and 2.3 along c). The plasmon is given for light polarised across c, where the crystal conducts best. That polarisation's ε₁ first rises through zero at 0.79 eV, but with an ε₂ of 22 that is too damped to count as a plasmon. The lowest zero that is sharp, or has little loss, is the plasmon at 15.39 eV.", "Up to 8 eV, the mean ε₂ of the transitions between bands has local peaks of 21 at 0.7 eV, 25 at 1.9 eV and 16 at 3.6 eV. For light polarised across c, the ε₂ of the transitions between bands is already over 1 at 0.3 eV, the lowest energy that is looked at, so no onset is given. A clear window, in which it stays under 1 just above the plasmon, is looked for only where the plasmon lies under 5 eV.", "Between 0.5 and 5 eV, a small sphere of it in water absorbs with its most prominent peak at 2.92 eV, where its cross-section for each volume is 22 μm² per μm³ and ε is 0.37 + 11i for the polarisation that absorbs most. By 5 eV that cross-section has risen further, to 50. The sphere's plasmon needs ε₁ near −3.5 and a small ε₂.", "From 3.69 eV to 4.39 eV, ε₁ is negative for one polarisation and positive for another, and that is the widest of several such stretches. But to count as hyperbolic it has to be larger in size than ε₂ in both, and no such range is 0.05 eV wide. Within that stretch it comes nearest at 4.00 eV, where ε is −2.4 + 12i across c and 2.4 + 14i along c."]}, "run_times": {"this_property": ["r²SCAN single point with independent-particle optics (8 atoms, 432 k-points, 65 empty bands, k·p interpolation between the k-points): 10 min on 4 vCPUs (AMD EPYC)."]}}